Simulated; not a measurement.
{"formula": "HfTi6Bi", "space_group": "Amm2", "property": "magnetic ground state among collinear orders", "method": {"name": "r²SCAN", "program": "dft", "known_error": "On metals with no moment on V to Ni or in an f shell in our tests, it told rightly whether a magnet has a net moment or is an antiferromagnet in 4 of 7, gave moments to 7 of 18 that have no magnetic order, and made weak magnets' moments several times too large. Its competing phases and elements may have used any of our builds. Put on one zero, their energies agreed within 0.13 meV per atom in nine of ten, but about one magnetic run in fifty ended in another state."}, "notes": ["The moments are spins alone, and a site's is that within a sphere whose radius is about 0.4 of its atom's shortest bond.", "A label such as Ti3 counts that element's sites, in the structure's order.", "The values with spin–orbit coupling rest on a further run, with no atom moved and the spins started along c. All the others leave it out.", "r²SCAN can give a metal moments that are too large, or that the real one lacks, and can choose the wrong order."], "caution": "Some of these results are doubtful; see the notes after them.", "values": {"magnetic_order": "antiferromagnetic", "kind_of_order_is_decided_in_this_method": true, "net_moment_μB_per_formula_unit": 0.0, "site_moments_μB": {"Ti3": [0.9, -0.9], "Ti4": [1.05, -1.05]}, "with_spin_orbit": {"sizes_of_spin_moments_μB": {"Ti": {"from": 0.0, "to": 1.06}}}, "without_it_on_the_same_k_points": {"sizes_of_spin_moments_μB": {"Ti": {"from": 0.0, "to": 1.06}}}, "list_of_orders": [{"order": "the ground state's order (spins opposed in all of the Ti3–Ti3 pairs at 2.87 Å)", "energy_meV_per_magnetic_atom": -36}, {"order": "parallel spins (0.4 to 0.8 μB on only 2/3 of the Ti)", "energy_meV_per_magnetic_atom": 0}]}, "structure": {"cell": {"a": 4.731, "b": 6.573, "c": 9.753}, "sites": [["Hf", "2a", 0, 0, 0], ["Ti", "2a", 0, 0, 0.5055], ["Ti", "2b", 0.5, 0, 0.2094], ["Ti", "4d", 0, 0.2183, 0.252], ["Ti", "4e", 0.5, 0.226, 0.4779], ["Bi", "2b", 0.5, 0, 0.7378]], "relaxed_in": "r²SCAN", "starting_structure": "a calculated one from the Alexandria database"}, "ground_state": {"method": "r²SCAN", "program": "dft", "energy_above_hull_meV_per_atom": 69}, "notes_on_the_results": {"notes": ["By their coarse meshes of k-points, the list's energies can be several meV off.", "Spins are opposed in all of the Ti3–Ti3 pairs at 2.87 Å and in all of the Ti4–Ti4 pairs at 2.97 Å. The spins form alternating (012) layers, 2.0 Å apart.", "This is the lowest state found from 68 collinear starts. The list's distances and energies, per magnetic atom, are from rougher runs with fewer k-points, on one structure close to the final one. With the two compared states relaxed and with the full k-points, this state lies 13.8 meV per magnetic atom below parallel spins. The atoms that count as magnetic here are 2/3 of the Ti."]}}